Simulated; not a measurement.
{"formula": "ScCoGe", "space_group": "Pnma", "property": "phonon spectrum", "method": {"name": "harmonic phonons by finite displacements in r²SCAN", "program": "The DFT code for the forces and phonopy 4.13 for the interpolation, with our own scripts for the force constants and sums", "known_error": "In our tests on crystals that r²SCAN makes magnetic metals, the highest optical frequency at Γ, without any longitudinal shift, was typically 4% from the measured one and at worst 19% (12 crystals), but it gave a stable ferromagnet (hcp Co) a large imaginary mode in two programs."}, "notes": ["The force constants are from frozen waves at 12 distinct wavevectors, on a superlattice that is at least 13 Å across.", "The k-mesh stands for a supercell 43 Å across, and not the 48 or more that we aim at in a metal, to keep within our limits on one calculation's memory and time.", "Its magnetic state has less symmetry than its space group, as has any distortion that comes with it, which can split modes, and where it makes two kinds of one named point, the softer is listed.", "The electrons are smeared by 0.15 eV, which weakens any anomaly that comes from the Fermi surface.", "The sums over the modes are given whether or not the crystal survives to each temperature, and leave out anharmonicity, thermal expansion, the electrons' part and the spins' part.", "The k-points can move a metal's low modes far: in our tests a denser mesh raised one by half in one metal, and made a large imaginary one real in another.", "The spectrum is that of this magnetic state, and weak moments that the real metal lacks could hide an instability.", "An instability that the Fermi surface causes between the calculated wavevectors could be missed, as could a weak one to a uniform strain.", "The Debye temperature is that of a Debye spectrum with the same mean frequency, and can lie far from the usual one, which rests on the sound waves.", "The dispersion's lines are in the reciprocal axes of the conventional cell, and run from Γ up to the wave that doubles the primitive cell. A point with * is interpolated, which is least sure for the lowest branches, and can make a real mode imaginary. The moments make some equivalent directions unlike. Each line is only one of those, and its indices don't say which.", "Wavevectors q are in the reciprocal axes of the conventional cell.", "The remaining notes are on the crystal's structure and ground state.", "r²SCAN can give a metal moments that are too large, or that the real one lacks, and can choose the wrong order."], "caution": "Some of these results are doubtful; see the notes after them.", "values": {"has_imaginary_modes": false, "highest_frequency_cm-1": 304, "optical_frequencies_at_gamma_cm-1": [111, 130, 135, 137, 142, 146, 147, 148, 172, 177, 189, 194, 194, 203, 211, 215, 217, 218, 219, 223, 228, 230, 230, 240, 244, 252, 259, 260, 263, 268, 268, 281, 296], "frequencies_at_zone_boundary_cm-1": {"q = (1/2, 0, 0)": [80, 80, 85, 85, 117, 117, 130, 130, 144, 144, 169, 169, 185, 185, 191, 191, 211, 211, 215, 215, 220, 220, 227, 227, 234, 234, 240, 240, 252, 252, 263, 263, 271, 271, 284, 284], "q = (0, 0, 1/2)": [80, 80, 84, 84, 120, 120, 140, 140, 146, 146, 163, 163, 180, 180, 185, 185, 199, 199, 207, 207, 215, 215, 233, 233, 236, 236, 248, 248, 257, 257, 262, 262, 268, 268, 288, 288], "q = (1/2, 0, 1/2)": [89, 89, 98, 98, 113, 113, 134, 134, 150, 150, 160, 160, 178, 178, 183, 183, 208, 208, 211, 211, 223, 223, 231, 231, 233, 233, 245, 245, 257, 257, 259, 259, 274, 274, 280, 280], "q = (0, 1/2, 0)": [105, 109, 112, 113, 128, 129, 135, 137, 158, 160, 172, 172, 187, 187, 191, 193, 198, 200, 208, 209, 211, 212, 220, 224, 227, 228, 249, 252, 255, 257, 269, 270, 270, 271, 302, 303], "q = (0, 1/2, 1/2)": [106, 106, 117, 117, 127, 127, 130, 130, 158, 158, 172, 172, 176, 176, 192, 192, 198, 198, 215, 215, 218, 218, 231, 231, 234, 234, 240, 240, 254, 254, 265, 265, 269, 269, 304, 304], "q = (1/2, 1/2, 0)": [119, 119, 120, 120, 134, 134, 135, 135, 164, 164, 167, 167, 192, 192, 193, 193, 198, 198, 200, 200, 209, 209, 211, 211, 235, 235, 236, 236, 270, 270, 273, 273, 282, 282, 284, 284], "q = (1/2, 1/2, 1/2)": [120, 120, 120, 120, 136, 136, 138, 138, 163, 163, 163, 163, 177, 177, 181, 181, 200, 200, 203, 203, 216, 216, 217, 217, 244, 244, 244, 244, 266, 266, 267, 267, 282, 282, 284, 284]}, "dispersion_cm-1": {"(ζ, 0, 0)": {"ζ = 0": [0, 0, 0, 111, 130, 135, 137, 142, 146, 147, 148, 172, 177, 189, 194, 194, 203, 211, 215, 217, 218, 219, 223, 228, 230, 230, 240, 244, 252, 259, 260, 263, 268, 268, 281, 296], "ζ = 1/4*": [44, 44, 68, 102, 117, 127, 130, 135, 148, 149, 166, 175, 177, 186, 195, 197, 200, 212, 213, 214, 218, 219, 224, 230, 231, 233, 238, 247, 252, 252, 260, 264, 269, 275, 278, 293], "ζ = 1/2": [80, 80, 85, 85, 117, 117, 130, 130, 144, 144, 169, 169, 185, 185, 191, 191, 211, 211, 215, 215, 220, 220, 227, 227, 234, 234, 240, 240, 252, 252, 263, 263, 271, 271, 284, 284]}, "(0, ζ, 0)": {"ζ = 0": [0, 0, 0, 111, 130, 135, 137, 142, 146, 147, 148, 172, 177, 189, 194, 194, 203, 211, 215, 217, 218, 219, 223, 228, 230, 230, 240, 244, 252, 259, 260, 263, 268, 268, 281, 296], "ζ = 1/4": [69, 75, 112, 119, 122, 126, 136, 142, 146, 153, 158, 170, 177, 180, 192, 193, 196, 199, 203, 211, 213, 217, 231, 233, 237, 241, 243, 243, 254, 255, 259, 263, 274, 281, 289, 294], "ζ = 1/2": [105, 109, 112, 113, 128, 129, 135, 137, 158, 160, 172, 172, 187, 187, 191, 193, 198, 200, 208, 209, 211, 212, 220, 224, 227, 228, 249, 252, 255, 257, 269, 270, 270, 271, 302, 303]}, "(0, 0, ζ)": {"ζ = 0": [0, 0, 0, 111, 130, 135, 137, 142, 146, 147, 148, 172, 177, 189, 194, 194, 203, 211, 215, 217, 218, 219, 223, 228, 230, 230, 240, 244, 252, 259, 260, 263, 268, 268, 281, 296], "ζ = 1/4*": [42, 45, 65, 112, 115, 124, 140, 147, 147, 148, 158, 164, 177, 184, 191, 196, 198, 206, 207, 212, 215, 217, 227, 231, 232, 234, 247, 247, 253, 258, 263, 263, 266, 268, 283, 293], "ζ = 1/2": [80, 80, 84, 84, 120, 120, 140, 140, 146, 146, 163, 163, 180, 180, 185, 185, 199, 199, 207, 207, 215, 215, 233, 233, 236, 236, 248, 248, 257, 257, 262, 262, 268, 268, 288, 288]}}, "density_of_states": {"bin_width_cm-1": 20, "percent_of_modes": [0, 0, 1, 1, 3, 7, 9, 6, 9, 12, 12, 13, 10, 11, 6, 1]}, "mean_frequency_cm-1": 198, "mean_frequency_by_element_cm-1": {"Sc": 209, "Co": 194, "Ge": 191}, "debye_temperature_of_the_mean_frequency_K": 380, "widest_gap_cm-1": 0, "zero_point_energy_meV_per_atom": 36.8, "vibrational_free_energy_meV_per_atom": {"50 K": 37, "100 K": 34, "200 K": 20, "298 K": -4, "600 K": -122, "1000 K": -337}, "vibrational_entropy_J_per_K_mol_atoms": {"50 K": 1.5, "100 K": 7.4, "200 K": 19.6, "298 K": 28.4, "600 K": 45.1, "1000 K": 57.7}, "isochoric_heat_capacity_J_per_K_mol_atoms": {"50 K": 4.2, "100 K": 13.4, "200 K": 20.9, "298 K": 23.0, "600 K": 24.4, "1000 K": 24.8}, "isochoric_specific_heat_at_298_K_J_per_g_K": 0.391, "mean_on_site_force_constant_N_per_m": {"Sc": 123, "Co": 140, "Ge": 176}, "rms_displacement_along_one_axis_at_298_K_Å": {"Sc": 0.075, "Co": 0.071, "Ge": 0.069}, "rms_displacement_along_one_axis_at_0_K_Å": {"Sc": 0.044, "Co": 0.041, "Ge": 0.038}, "rms_displacement_by_axis_at_298_K_Å": {"Sc": {"a": 0.074, "b": 0.074, "c": 0.076}, "Co": {"a": 0.075, "b": 0.068, "c": 0.07}, "Ge": {"a": 0.069, "b": 0.063, "c": 0.074}}}, "structure": {"cell": {"a": 6.534, "b": 4.069, "c": 6.952}, "sites": [["Sc", "4c", 0.0096, 0.25, 0.2036], ["Co", "4c", 0.3468, 0.25, 0.9401], ["Ge", "4c", 0.2134, 0.25, 0.608]], "relaxed_in": "r²SCAN", "starting_structure": "a calculated one from the Materials Project"}, "ground_state": {"method": "r²SCAN", "program": "dft", "energy_above_hull_meV_per_atom": 0, "magnetic_order": "antiferromagnetic"}, "notes_on_the_results": {"notes": ["The zone's boundary is listed only where a wave doubles the cell. The softest mode there has 46% of its kinetic energy on Ge, 31% on Co and 23% on Sc, and moves the atoms mostly along c. Ge moves furthest.", "The spectrum has no gap wider than 6 cm⁻¹.", "It's calculated as a metal, without LO–TO splitting, so if the real crystal has a gap, the top of each band of modes may be too low.", "The forces are those of its calculated antiferromagnetic order at 0 K.", "The remaining notes are on the crystal's structure and ground state.", "Learned potentials relaxed some other structures of this formula and put them higher, and DFT didn't calculate them, so one may still be lower.", "In its magnetic order, a distortion strains the crystal by up to 0.4% and shifts atoms by up to 0.01 Å, which is averaged out in the structure that is given."]}, "run_times": {"this_property": ["r²SCAN single point, 118 runs (spin-polarised): from 68 s (24 atoms, 192 k-points) to 37 min (48 atoms, 96 k-points) on 16 vCPUs, summing to 12 h.", "phonopy, phonon spectrum and thermal properties from given force constants (12 atoms): 2 s on 4 vCPUs (AMD EPYC).", "phonopy, phonon density of states from given force constants (12 atoms): 1 s on 4 vCPUs (AMD EPYC).", "phonopy, phonon dispersion from given force constants (12 atoms): 1 s on 4 vCPUs (AMD EPYC).", "Together these used 187 vCPU-hours."]}}